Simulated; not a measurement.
{"material": "amorphous Sr₀.₈Al₀.₂O₁.₁ on 4H-SiC", "family": "amorphous insulators on GaN and silicon carbide", "design": {"channel": "4H-SiC", "host": "Sr", "guest": "Al", "share": 0.2, "nitrogen": 0}, "what": "one periodic stack of amorphous Sr₀.₈Al₀.₂O₁.₁ and 4H-SiC(0001), with two interfaces", "formula": "Al10Sr40C120H24O67Si120", "method": "Quenched from the melt with the learned potential PET-MAD, and partly relaxed in r²SCAN with the channel's inner planes held. The barriers use this stack's line-up, HSE06 edges for the channel, and dielectric-dependent PBE0 edges for the vibrating glass. The channel is two mirrored halves, whose backs are capped with hydrogen and face each other across a gap.", "check_against_measurements": {"summary": "Barriers for holes were compared with 18 photoemission values from three groups, mostly of simple oxides on GaN. A change of insulator within one group's values was 0.63 eV off, against 1.03 eV for predicting no change, but among the metal oxides alone it was hardly better than predicting no change. Barriers for electrons failed the same check (1.6 eV off, no better than no change), and oxynitrides, the interface's own dipole and the other properties are unchecked.", "properties": {"barrier for holes": {"bar": "missed, with an error in a change of 0.63 eV, where 0.5 was allowed and predicting no change gives 1.03", "least_change_taken_as_resolved": "0.65 eV"}}, "failed": {"barrier for electrons": "an error in a change of 1.63 eV, against a bar of 0.50 and 1.60 for predicting no change"}}, "known_limit": "Against 12 measured cases on GaN and SiC, ten of this method's conduction edges were within about 0.8 eV, as often high as low. MgO's was about 3 eV too low, and that of an oxide of Al and Ti 1.5 eV too high. So a change in the barrier for electrons between insulators was no better than predicting none.", "caveats": ["By our own rule, a cell is partly crystallised if its cations' strongest Bragg peak is over half a perfect crystal's. Glassy ones have 0.15 to 0.4 of it, and some lie between.", "The hybrid's gaps of these glasses can miss those of real films by about 2 eV either way. Silica's is 9.9 eV against a measured 8.9 (Afanas'ev and Stesmans, 2000), and MgO's barriers on GaN are 2.3 eV for holes and 0.1 for electrons, against a measured 1.2 and 2.8 (Supardan and colleagues, 2019)."], "quench_ps": 13.8, "partly_crystallised": false, "strongest_bragg_peak_of_the_cations": 0.284, "barriers_ev": {"electrons": -0.597, "holes": 2.431}, "r2scan_gap_at_one_k_point_ev": 0.697, "largest_force_left_ev_angstrom": 0.209, "structure_from_learned_potential": {"lattice_angstrom": [[9.228, 5.328, 0.0], [-9.228, 5.328, 0.0], [0.0, 0.0, 51.78]], "sites_fractional": [["Si", 0.9976, 0.494, 0.5313], ["Si", 0.1709, 0.8407, 0.5306], ["Si", 0.0031, 0.0047, 0.5308], ["Si", 0.1738, 0.3346, 0.5311], ["Si", 0.3336, 0.6692, 0.5304], ["Si", 0.3369, 0.1695, 0.5274], ["Si", 0.5067, 0.5017, 0.5311], ["Si", 0.6634, 0.8355, 0.5293], ["Si", 0.4993, 0.0011, 0.5266], ["Si", 0.6703, 0.3374, 0.5283], ["Si", 0.8386, 0.6674, 0.5313], ["Si", 0.8359, 0.1676, 0.5219], ["C", 0.1651, 0.666, 0.5188], ["C", 0.3357, 0.0022, 0.5157], ["C", 0.1687, 0.1684, 0.5172], ["C", 0.3374, 0.5033, 0.5184], ["C", 0.4984, 0.8339, 0.5165], ["C", 0.5042, 0.3367, 0.5163], ["C", 0.6711, 0.6711, 0.5183], ["C", 0.8333, 0.999, 0.517], ["C", 0.6686, 0.1683, 0.5162], ["C", 0.8365, 0.501, 0.5173], ["C", 0.0019, 0.8369, 0.5181], ["C", 0.0048, 0.3331, 0.5172], ["Si", 0.1659, 0.6665, 0.4816], ["Si", 0.3328, 0.9996, 0.48], ["Si", 0.167, 0.1669, 0.4808], ["Si", 0.3342, 0.5005, 0.4815], ["Si", 0.4987, 0.8322, 0.4802], ["Si", 0.5008, 0.3348, 0.4804], ["Si", 0.6674, 0.6671, 0.4814], ["Si", 0.8335, 0.9987, 0.48], ["Si", 0.6664, 0.1671, 0.4794], ["Si", 0.8342, 0.5012, 0.481], ["Si", 0.0003, 0.8338, 0.4815], ["Si", 0.0019, 0.3344, 0.4802], ["C", 0.1667, 0.5, 0.4686], ["C", 0.3333, 0.8333, 0.4686], ["C", 0.1667, 1.0, 0.4686], ["C", 0.3333, 0.3333, 0.4686], ["C", 0.5, 0.6667, 0.4686], ["C", 0.5, 0.1667, 0.4686], ["C", 0.6667, 0.5, 0.4686], ["C", 0.8333, 0.8333, 0.4686], ["C", 0.6667, 1.0, 0.4686], ["C", 0.8333, 0.3333, 0.4686], ["C", 0.0, 0.6667, 0.4686], ["C", 0.0, 0.1667, 0.4686], ["Si", 0.1667, 0.5, 0.432], ["Si", 0.3333, 0.8333, 0.432], ["Si", 0.1667, 1.0, 0.432], ["Si", 0.3333, 0.3333, 0.432], ["Si", 0.5, 0.6667, 0.432], ["Si", 0.5, 0.1667, 0.432], ["Si", 0.6667, 0.5, 0.432], ["Si", 0.8333, 0.8333, 0.432], ["Si", 0.6667, 1.0, 0.432], ["Si", 0.8333, 0.3333, 0.432], ["Si", 0.0, 0.6667, 0.432], ["Si", 0.0, 0.1667, 0.432], ["C", 0.1667, 0.6667, 0.4198], ["C", 0.3333, 0.0, 0.4198], ["C", 0.1667, 0.1667, 0.4198], ["C", 0.3333, 0.5, 0.4198], ["C", 0.5, 0.8333, 0.4198], ["C", 0.5, 0.3333, 0.4198], ["C", 0.6667, 0.6667, 0.4198], ["C", 0.8333, 0.0, 0.4198], ["C", 0.6667, 0.1667, 0.4198], ["C", 0.8333, 0.5, 0.4198], ["C", 0.0, 0.8333, 0.4198], ["C", 0.0, 0.3333, 0.4198], ["Si", 0.1667, 0.6667, 0.3834], ["Si", 0.3333, 0.0, 0.3834], ["Si", 0.1667, 0.1667, 0.3834], ["Si", 0.3333, 0.5, 0.3834], ["Si", 0.5, 0.8333, 0.3834], ["Si", 0.5, 0.3333, 0.3834], ["Si", 0.6667, 0.6667, 0.3834], ["Si", 0.8333, 0.0, 0.3834], ["Si", 0.6667, 0.1667, 0.3834], ["Si", 0.8333, 0.5, 0.3834], ["Si", 0.0, 0.8333, 0.3834], ["Si", 0.0, 0.3333, 0.3834], ["C", 1.0, 0.5, 0.3713], ["C", 0.1667, 0.8333, 0.3713], ["C", 0.0, 0.0, 0.3713], ["C", 0.1667, 0.3333, 0.3713], ["C", 0.3333, 0.6667, 0.3713], ["C", 0.3333, 0.1667, 0.3713], ["C", 0.5, 0.5, 0.3713], ["C", 0.6667, 0.8333, 0.3713], ["C", 0.5, 1.0, 0.3713], ["C", 0.6667, 0.3333, 0.3713], ["C", 0.8333, 0.6667, 0.3713], ["C", 0.8333, 0.1667, 0.3713], ["Si", 1.0, 0.5, 0.3347], ["Si", 0.1667, 0.8333, 0.3347], ["Si", 0.0, 0.0, 0.3347], ["Si", 0.1667, 0.3333, 0.3347], ["Si", 0.3333, 0.6667, 0.3347], ["Si", 0.3333, 0.1667, 0.3347], ["Si", 0.5, 0.5, 0.3347], ["Si", 0.6667, 0.8333, 0.3347], ["Si", 0.5, 1.0, 0.3347], ["Si", 0.6667, 0.3333, 0.3347], ["Si", 0.8333, 0.6667, 0.3347], ["Si", 0.8333, 0.1667, 0.3347], ["C", 0.1667, 0.6667, 0.3226], ["C", 0.3333, 0.0, 0.3226], ["C", 0.1667, 0.1667, 0.3226], ["C", 0.3333, 0.5, 0.3226], ["C", 0.5, 0.8333, 0.3226], ["C", 0.5, 0.3333, 0.3226], ["C", 0.6667, 0.6667, 0.3226], ["C", 0.8333, 0.0, 0.3226], ["C", 0.6667, 0.1667, 0.3226], ["C", 0.8333, 0.5, 0.3226], ["C", 0.0, 0.8333, 0.3226], ["C", 0.0, 0.3333, 0.3226], ["H", 0.1667, 0.6667, 0.3019], ["H", 0.3333, 0.0, 0.3019], ["H", 0.1667, 0.1667, 0.3019], ["H", 0.3333, 0.5, 0.3019], ["H", 0.5, 0.8333, 0.3019], ["H", 0.5, 0.3333, 0.3019], ["H", 0.6667, 0.6667, 0.3019], ["H", 0.8333, 0.0, 0.3019], ["H", 0.6667, 0.1667, 0.3019], ["H", 0.8333, 0.5, 0.3019], ["H", 0.0, 0.8333, 0.3019], ["H", 0.0, 0.3333, 0.3019], ["Si", 0.9994, 0.5004, 0.9998], ["Si", 0.17, 0.8429, 0.9983], ["Si", 0.9979, 0.9993, 0.9983], ["Si", 0.1646, 0.3318, 0.9986], ["Si", 0.3344, 0.6743, 0.0008], ["Si", 0.3401, 0.1702, 0.9992], ["Si", 0.4987, 0.5034, 0.9978], ["Si", 0.6642, 0.8351, 0.0007], ["Si", 0.5013, 0.0057, 0.0029], ["Si", 0.6664, 0.3364, 0.0004], ["Si", 0.8326, 0.6695, 0.9978], ["Si", 0.8323, 0.168, 0.9994], ["C", 0.1651, 0.6702, 0.0112], ["C", 0.3341, 0.0038, 0.013], ["C", 0.1678, 0.1665, 0.0108], ["C", 0.3315, 0.5024, 0.011], ["C", 0.5004, 0.8367, 0.0137], ["C", 0.5015, 0.3388, 0.0118], ["C", 0.666, 0.6684, 0.0113], ["C", 0.8329, 0.002, 0.0115], ["C", 0.6693, 0.1718, 0.013], ["C", 0.8338, 0.5035, 0.0116], ["C", 0.999, 0.8347, 0.0112], ["C", 0.9999, 0.3339, 0.0118], ["Si", 0.166, 0.6673, 0.0482], ["Si", 0.3327, 0.0006, 0.0488], ["Si", 0.1668, 0.1663, 0.0478], ["Si", 0.333, 0.5, 0.048], ["Si", 0.5001, 0.8334, 0.0493], ["Si", 0.5002, 0.3345, 0.0483], ["Si", 0.6667, 0.6666, 0.048], ["Si", 0.8336, 0.0005, 0.0482], ["Si", 0.6676, 0.168, 0.049], ["Si", 0.8335, 0.5011, 0.0483], ["Si", 0.9997, 0.8335, 0.0478], ["Si", 0.0001, 0.3333, 0.0483], ["C", 0.1667, 0.5, 0.0607], ["C", 0.3333, 0.8333, 0.0607], ["C", 0.1667, 1.0, 0.0607], ["C", 0.3333, 0.3333, 0.0607], ["C", 0.5, 0.6667, 0.0607], ["C", 0.5, 0.1667, 0.0607], ["C", 0.6667, 0.5, 0.0607], ["C", 0.8333, 0.8333, 0.0607], ["C", 0.6667, 1.0, 0.0607], ["C", 0.8333, 0.3333, 0.0607], ["C", 0.0, 0.6667, 0.0607], ["C", 0.0, 0.1667, 0.0607], ["Si", 0.1667, 0.5, 0.0973], ["Si", 0.3333, 0.8333, 0.0973], ["Si", 0.1667, 1.0, 0.0973], ["Si", 0.3333, 0.3333, 0.0973], ["Si", 0.5, 0.6667, 0.0973], ["Si", 0.5, 0.1667, 0.0973], ["Si", 0.6667, 0.5, 0.0973], ["Si", 0.8333, 0.8333, 0.0973], ["Si", 0.6667, 1.0, 0.0973], ["Si", 0.8333, 0.3333, 0.0973], ["Si", 0.0, 0.6667, 0.0973], ["Si", 0.0, 0.1667, 0.0973], ["C", 0.1667, 0.6667, 0.1094], ["C", 0.3333, 0.0, 0.1094], ["C", 0.1667, 0.1667, 0.1094], ["C", 0.3333, 0.5, 0.1094], ["C", 0.5, 0.8333, 0.1094], ["C", 0.5, 0.3333, 0.1094], ["C", 0.6667, 0.6667, 0.1094], ["C", 0.8333, 0.0, 0.1094], ["C", 0.6667, 0.1667, 0.1094], ["C", 0.8333, 0.5, 0.1094], ["C", 0.0, 0.8333, 0.1094], ["C", 0.0, 0.3333, 0.1094], ["Si", 0.1667, 0.6667, 0.1459], ["Si", 0.3333, 0.0, 0.1459], ["Si", 0.1667, 0.1667, 0.1459], ["Si", 0.3333, 0.5, 0.1459], ["Si", 0.5, 0.8333, 0.1459], ["Si", 0.5, 0.3333, 0.1459], ["Si", 0.6667, 0.6667, 0.1459], ["Si", 0.8333, 0.0, 0.1459], ["Si", 0.6667, 0.1667, 0.1459], ["Si", 0.8333, 0.5, 0.1459], ["Si", 0.0, 0.8333, 0.1459], ["Si", 0.0, 0.3333, 0.1459], ["C", 1.0, 0.5, 0.1579], ["C", 0.1667, 0.8333, 0.1579], ["C", 0.0, 0.0, 0.1579], ["C", 0.1667, 0.3333, 0.1579], ["C", 0.3333, 0.6667, 0.1579], ["C", 0.3333, 0.1667, 0.1579], ["C", 0.5, 0.5, 0.1579], ["C", 0.6667, 0.8333, 0.1579], ["C", 0.5, 1.0, 0.1579], ["C", 0.6667, 0.3333, 0.1579], ["C", 0.8333, 0.6667, 0.1579], ["C", 0.8333, 0.1667, 0.1579], ["Si", 1.0, 0.5, 0.1945], ["Si", 0.1667, 0.8333, 0.1945], ["Si", 0.0, 0.0, 0.1945], ["Si", 0.1667, 0.3333, 0.1945], ["Si", 0.3333, 0.6667, 0.1945], ["Si", 0.3333, 0.1667, 0.1945], ["Si", 0.5, 0.5, 0.1945], ["Si", 0.6667, 0.8333, 0.1945], ["Si", 0.5, 1.0, 0.1945], ["Si", 0.6667, 0.3333, 0.1945], ["Si", 0.8333, 0.6667, 0.1945], ["Si", 0.8333, 0.1667, 0.1945], ["C", 0.1667, 0.6667, 0.2067], ["C", 0.3333, 0.0, 0.2067], ["C", 0.1667, 0.1667, 0.2067], ["C", 0.3333, 0.5, 0.2067], ["C", 0.5, 0.8333, 0.2067], ["C", 0.5, 0.3333, 0.2067], ["C", 0.6667, 0.6667, 0.2067], ["C", 0.8333, 0.0, 0.2067], ["C", 0.6667, 0.1667, 0.2067], ["C", 0.8333, 0.5, 0.2067], ["C", 0.0, 0.8333, 0.2067], ["C", 0.0, 0.3333, 0.2067], ["H", 0.1667, 0.6667, 0.2273], ["H", 0.3333, 0.0, 0.2273], ["H", 0.1667, 0.1667, 0.2273], ["H", 0.3333, 0.5, 0.2273], ["H", 0.5, 0.8333, 0.2273], ["H", 0.5, 0.3333, 0.2273], ["H", 0.6667, 0.6667, 0.2273], ["H", 0.8333, 0.0, 0.2273], ["H", 0.6667, 0.1667, 0.2273], ["H", 0.8333, 0.5, 0.2273], ["H", 0.0, 0.8333, 0.2273], ["H", 0.0, 0.3333, 0.2273], ["Sr", 0.2744, 0.5446, 0.7148], ["O", 0.7474, 0.9528, 0.754], ["O", 0.8627, 0.6976, 0.9075], ["O", 0.5206, 0.4984, 0.5617], ["Al", 0.8161, 0.161, 0.6916], ["Sr", 0.2007, 0.8046, 0.7569], ["O", 0.5163, 0.9056, 0.924], ["O", 0.5083, 0.0057, 0.9715], ["Sr", 0.6106, 0.8247, 0.7039], ["O", 0.3518, 0.1672, 0.5584], ["O", 0.4493, 0.4241, 0.8548], ["O", 0.3628, 0.0847, 0.7072], ["Sr", 0.6582, 0.8591, 0.6405], ["O", 0.6567, 0.0322, 0.6744], ["Al", 0.389, 0.4297, 0.8863], ["O", 0.3949, 0.1312, 0.8338], ["O", 0.4944, 0.2044, 0.6039], ["O", 0.2598, 0.0308, 0.6568], ["O", 0.1629, 0.5605, 0.7564], ["Sr", 0.8069, 0.8473, 0.9372], ["O", 0.5007, 0.8819, 0.6084], ["O", 0.7934, 0.8864, 0.8154], ["O", 0.7286, 0.7189, 0.6763], ["O", 0.4276, 0.9702, 0.7801], ["Sr", 0.5102, 0.785, 0.7671], ["O", 0.5022, 0.5936, 0.7327], ["O", 0.1662, 0.3659, 0.6224], ["Al", 0.5635, 0.5102, 0.7557], ["O", 0.8895, 0.0587, 0.7059], ["Al", 0.3626, 0.1791, 0.6786], ["Sr", 0.5437, 0.0935, 0.7348], ["O", 0.4952, 0.5058, 0.9665], ["O", 0.8921, 0.031, 0.6211], ["O", 0.7803, 0.2908, 0.7866], ["Sr", 0.9548, 0.7662, 0.6504], ["Sr", 0.8154, 0.8275, 0.59], ["Sr", 0.9318, 0.6887, 0.8654], ["Sr", 0.1865, 0.1532, 0.9427], ["O", 0.3935, 0.2851, 0.9034], ["O", 0.6464, 0.8377, 0.9689], ["O", 0.6499, 0.8571, 0.5605], ["O", 0.0755, 0.7562, 0.7991], ["O", 0.3528, 0.6954, 0.5623], ["Sr", 0.3077, 0.8766, 0.8211], ["Sr", 0.283, 0.8458, 0.6878], ["Al", 0.5025, 0.1697, 0.5723], ["O", 0.1732, 0.6062, 0.9128], ["O", 0.0063, 0.9336, 0.742], ["Al", 0.5046, 0.8597, 0.9562], ["O", 0.3628, 0.6759, 0.8409], ["O", 0.9928, 0.0197, 0.5616], ["O", 0.7685, 0.2576, 0.7136], ["O", 0.5353, 0.2953, 0.6649], ["O", 0.9868, 0.9942, 0.9667], ["O", 0.9849, 0.4842, 0.9677], ["Sr", 0.5345, 0.2332, 0.794], ["Sr", 0.5903, 0.6482, 0.8302], ["Sr", 0.3678, 0.512, 0.5928], ["Sr", 0.1196, 0.5149, 0.6504], ["Sr", 0.2423, 0.4165, 0.7788], ["O", 0.7857, 0.3357, 0.9223], ["Sr", 0.9718, 0.2417, 0.5909], ["O", 0.022, 0.6628, 0.6911], ["O", 0.8266, 0.6676, 0.9661], ["Sr", 0.5776, 0.3084, 0.8623], ["O", 0.5057, 0.0122, 0.5592], ["O", 0.3625, 0.1748, 0.968], ["Sr", 0.2368, 0.1774, 0.7308], ["O", 0.6614, 0.3135, 0.5595], ["O", 0.9115, 0.5324, 0.6314], ["Sr", 0.9411, 0.5026, 0.8129], ["Sr", 0.7933, 0.4167, 0.674], ["O", 0.5336, 0.5807, 0.7854], ["Sr", 0.3044, 0.5207, 0.9413], ["Al", 0.9189, 0.0422, 0.7392], ["Sr", 0.8956, 0.4185, 0.7479], ["O", 0.188, 0.8642, 0.5611], ["O", 0.3511, 0.7045, 0.9693], ["Sr", 0.5009, 0.0757, 0.6388], ["O", 0.9848, 0.4623, 0.5618], ["O", 0.1595, 0.3229, 0.9672], ["Al", 0.8289, 0.3302, 0.9548], ["O", 0.0625, 0.5434, 0.8543], ["O", 0.4049, 0.8289, 0.7264], ["Sr", 0.0634, 0.6686, 0.5893], ["O", 0.1807, 0.8613, 0.9676], ["O", 0.751, 0.5629, 0.7513], ["O", 0.8268, 0.1779, 0.9677], ["O", 0.1768, 0.3349, 0.5621], ["Sr", 0.5067, 0.1327, 0.936], ["O", 0.8455, 0.6569, 0.5623], ["O", 0.3662, 0.6622, 0.6735], ["Sr", 0.8507, 0.1111, 0.7943], ["Sr", 0.0387, 0.6857, 0.9388], ["Sr", 0.3902, 0.7421, 0.8901], ["Sr", 0.1838, 0.0591, 0.5943], ["Sr", 0.6461, 0.4959, 0.9338], ["O", 0.1446, 0.3727, 0.8212], ["Sr", 0.999, 0.4043, 0.8939], ["O", 0.2136, 0.4026, 0.8748], ["O", 0.0222, 0.8361, 0.6095], ["Sr", 0.6876, 0.4715, 0.5985], ["Sr", 0.0665, 0.169, 0.6553], ["Sr", 0.8707, 0.7829, 0.7833], ["Sr", 0.2261, 0.2167, 0.8434], ["Al", 0.4992, 0.8593, 0.5759], ["O", 0.2811, 0.2854, 0.6865], ["O", 0.0385, 0.2055, 0.7561], ["O", 0.48, 0.586, 0.9046], ["O", 0.7551, 0.515, 0.8385], ["Al", 0.2045, 0.5059, 0.8463], ["O", 0.5995, 0.6192, 0.619], ["O", 0.4425, 0.3185, 0.7585], ["Sr", 0.8625, 0.7246, 0.7143], ["O", 0.9475, 0.2991, 0.6717], ["O", 0.6752, 0.333, 0.9683], ["Sr", 0.4943, 0.5106, 0.6618]]}, "structure_after_r2scan": {"lattice_angstrom": [[9.228, 5.328, 0.0], [-9.228, 5.328, 0.0], [0.0, 0.0, 51.78]], "sites_fractional": [["Si", 0.9957, 0.4914, 0.5314], ["Si", 0.1686, 0.837, 0.5309], ["Si", 0.0012, 0.0015, 0.5309], ["Si", 0.1716, 0.3314, 0.5311], ["Si", 0.3311, 0.665, 0.5301], ["Si", 0.3359, 0.1671, 0.5277], ["Si", 0.5048, 0.4992, 0.5312], ["Si", 0.6617, 0.8326, 0.5295], ["Si", 0.4978, 0.9971, 0.5268], ["Si", 0.668, 0.3338, 0.5284], ["Si", 0.8368, 0.6644, 0.5315], ["Si", 0.8345, 0.1658, 0.5214], ["C", 0.1635, 0.6639, 0.5189], ["C", 0.3341, 0.9993, 0.5161], ["C", 0.1673, 0.1654, 0.5175], ["C", 0.3357, 0.5002, 0.5185], ["C", 0.497, 0.8309, 0.5166], ["C", 0.5024, 0.3343, 0.5165], ["C", 0.6698, 0.6687, 0.5186], ["C", 0.832, 0.997, 0.5173], ["C", 0.6664, 0.1651, 0.5162], ["C", 0.8344, 0.4983, 0.5176], ["C", 0.0003, 0.8341, 0.5184], ["C", 0.0035, 0.3315, 0.5172], ["Si", 0.1654, 0.6661, 0.4817], ["Si", 0.3325, 0.999, 0.4803], ["Si", 0.167, 0.1663, 0.481], ["Si", 0.3341, 0.4999, 0.4815], ["Si", 0.4985, 0.8318, 0.4803], ["Si", 0.5006, 0.3346, 0.4806], ["Si", 0.6671, 0.6667, 0.4816], ["Si", 0.8333, 0.9985, 0.48], ["Si", 0.666, 0.1666, 0.4793], ["Si", 0.8337, 0.5007, 0.4811], ["Si", 0.0003, 0.8334, 0.4816], ["Si", 0.0016, 0.334, 0.4801], ["C", 0.1667, 0.5, 0.4686], ["C", 0.3333, 0.8333, 0.4686], ["C", 0.1667, 1.0, 0.4686], ["C", 0.3333, 0.3333, 0.4686], ["C", 0.5, 0.6667, 0.4686], ["C", 0.5, 0.1667, 0.4686], ["C", 0.6667, 0.5, 0.4686], ["C", 0.8333, 0.8333, 0.4686], ["C", 0.6667, 1.0, 0.4686], ["C", 0.8333, 0.3333, 0.4686], ["C", 0.0, 0.6667, 0.4686], ["C", 0.0, 0.1667, 0.4686], ["Si", 0.1667, 0.5, 0.432], ["Si", 0.3333, 0.8333, 0.432], ["Si", 0.1667, 1.0, 0.432], ["Si", 0.3333, 0.3333, 0.432], ["Si", 0.5, 0.6667, 0.432], ["Si", 0.5, 0.1667, 0.432], ["Si", 0.6667, 0.5, 0.432], ["Si", 0.8333, 0.8333, 0.432], ["Si", 0.6667, 1.0, 0.432], ["Si", 0.8333, 0.3333, 0.432], ["Si", 0.0, 0.6667, 0.432], ["Si", 0.0, 0.1667, 0.432], ["C", 0.1667, 0.6667, 0.4198], ["C", 0.3333, 0.0, 0.4198], ["C", 0.1667, 0.1667, 0.4198], ["C", 0.3333, 0.5, 0.4198], ["C", 0.5, 0.8333, 0.4198], ["C", 0.5, 0.3333, 0.4198], ["C", 0.6667, 0.6667, 0.4198], ["C", 0.8333, 0.0, 0.4198], ["C", 0.6667, 0.1667, 0.4198], ["C", 0.8333, 0.5, 0.4198], ["C", 0.0, 0.8333, 0.4198], ["C", 0.0, 0.3333, 0.4198], ["Si", 0.1667, 0.6667, 0.3834], ["Si", 0.3333, 0.0, 0.3834], ["Si", 0.1667, 0.1667, 0.3834], ["Si", 0.3333, 0.5, 0.3834], ["Si", 0.5, 0.8333, 0.3834], ["Si", 0.5, 0.3333, 0.3834], ["Si", 0.6667, 0.6667, 0.3834], ["Si", 0.8333, 0.0, 0.3834], ["Si", 0.6667, 0.1667, 0.3834], ["Si", 0.8333, 0.5, 0.3834], ["Si", 0.0, 0.8333, 0.3834], ["Si", 0.0, 0.3333, 0.3834], ["C", 1.0, 0.5, 0.3713], ["C", 0.1667, 0.8333, 0.3713], ["C", 0.0, 0.0, 0.3713], ["C", 0.1667, 0.3333, 0.3713], ["C", 0.3333, 0.6667, 0.3713], ["C", 0.3333, 0.1667, 0.3713], ["C", 0.5, 0.5, 0.3713], ["C", 0.6667, 0.8333, 0.3713], ["C", 0.5, 1.0, 0.3713], ["C", 0.6667, 0.3333, 0.3713], ["C", 0.8333, 0.6667, 0.3713], ["C", 0.8333, 0.1667, 0.3713], ["Si", 1.0, 0.5, 0.3347], ["Si", 0.1667, 0.8333, 0.3347], ["Si", 0.0, 0.0, 0.3347], ["Si", 0.1667, 0.3333, 0.3347], ["Si", 0.3333, 0.6667, 0.3347], ["Si", 0.3333, 0.1667, 0.3347], ["Si", 0.5, 0.5, 0.3347], ["Si", 0.6667, 0.8333, 0.3347], ["Si", 0.5, 1.0, 0.3347], ["Si", 0.6667, 0.3333, 0.3347], ["Si", 0.8333, 0.6667, 0.3347], ["Si", 0.8333, 0.1667, 0.3347], ["C", 0.1667, 0.6667, 0.3226], ["C", 0.3333, 0.0, 0.3226], ["C", 0.1667, 0.1667, 0.3226], ["C", 0.3333, 0.5, 0.3226], ["C", 0.5, 0.8333, 0.3226], ["C", 0.5, 0.3333, 0.3226], ["C", 0.6667, 0.6667, 0.3226], ["C", 0.8333, 0.0, 0.3226], ["C", 0.6667, 0.1667, 0.3226], ["C", 0.8333, 0.5, 0.3226], ["C", 0.0, 0.8333, 0.3226], ["C", 0.0, 0.3333, 0.3226], ["H", 0.1667, 0.6667, 0.3019], ["H", 0.3333, 0.0, 0.3019], ["H", 0.1667, 0.1667, 0.3019], ["H", 0.3333, 0.5, 0.3019], ["H", 0.5, 0.8333, 0.3019], ["H", 0.5, 0.3333, 0.3019], ["H", 0.6667, 0.6667, 0.3019], ["H", 0.8333, 0.0, 0.3019], ["H", 0.6667, 0.1667, 0.3019], ["H", 0.8333, 0.5, 0.3019], ["H", 0.0, 0.8333, 0.3019], ["H", 0.0, 0.3333, 0.3019], ["Si", 0.9974, 0.4978, 0.9999], ["Si", 0.1691, 0.8419, 0.9984], ["Si", 0.9964, 0.9977, 0.9991], ["Si", 0.1635, 0.3301, 0.9988], ["Si", 0.3326, 0.6717, 0.0009], ["Si", 0.3388, 0.1689, 0.9997], ["Si", 0.4993, 0.5022, 0.9982], ["Si", 0.663, 0.8333, 0.001], ["Si", 0.5001, 0.0029, 0.0028], ["Si", 0.6644, 0.3339, 0.001], ["Si", 0.8325, 0.6674, 0.9984], ["Si", 0.8313, 0.1661, 0.9997], ["C", 0.1636, 0.6684, 0.0109], ["C", 0.3336, 0.0023, 0.0129], ["C", 0.1668, 0.1653, 0.011], ["C", 0.3312, 0.501, 0.0108], ["C", 0.4989, 0.8344, 0.0136], ["C", 0.5005, 0.3373, 0.012], ["C", 0.6661, 0.6674, 0.0114], ["C", 0.8314, 0.0004, 0.0117], ["C", 0.6675, 0.1692, 0.013], ["C", 0.8326, 0.5013, 0.0117], ["C", 0.9986, 0.8332, 0.0114], ["C", 0.9992, 0.3324, 0.0118], ["Si", 0.1656, 0.6669, 0.0481], ["Si", 0.3327, 0.0003, 0.0488], ["Si", 0.1667, 0.1661, 0.0479], ["Si", 0.3329, 0.4998, 0.048], ["Si", 0.4998, 0.8331, 0.0493], ["Si", 0.5001, 0.3343, 0.0484], ["Si", 0.6667, 0.6665, 0.0481], ["Si", 0.8332, 0.0002, 0.0484], ["Si", 0.6672, 0.1674, 0.049], ["Si", 0.8333, 0.5006, 0.0483], ["Si", 0.9997, 0.8331, 0.048], ["Si", 1.0, 0.333, 0.0483], ["C", 0.1667, 0.5, 0.0607], ["C", 0.3333, 0.8333, 0.0607], ["C", 0.1667, 1.0, 0.0607], ["C", 0.3333, 0.3333, 0.0607], ["C", 0.5, 0.6667, 0.0607], ["C", 0.5, 0.1667, 0.0607], ["C", 0.6667, 0.5, 0.0607], ["C", 0.8333, 0.8333, 0.0607], ["C", 0.6667, 1.0, 0.0607], ["C", 0.8333, 0.3333, 0.0607], ["C", 0.0, 0.6667, 0.0607], ["C", 0.0, 0.1667, 0.0607], ["Si", 0.1667, 0.5, 0.0973], ["Si", 0.3333, 0.8333, 0.0973], ["Si", 0.1667, 1.0, 0.0973], ["Si", 0.3333, 0.3333, 0.0973], ["Si", 0.5, 0.6667, 0.0973], ["Si", 0.5, 0.1667, 0.0973], ["Si", 0.6667, 0.5, 0.0973], ["Si", 0.8333, 0.8333, 0.0973], ["Si", 0.6667, 1.0, 0.0973], ["Si", 0.8333, 0.3333, 0.0973], ["Si", 0.0, 0.6667, 0.0973], ["Si", 0.0, 0.1667, 0.0973], ["C", 0.1667, 0.6667, 0.1094], ["C", 0.3333, 0.0, 0.1094], ["C", 0.1667, 0.1667, 0.1094], ["C", 0.3333, 0.5, 0.1094], ["C", 0.5, 0.8333, 0.1094], ["C", 0.5, 0.3333, 0.1094], ["C", 0.6667, 0.6667, 0.1094], ["C", 0.8333, 0.0, 0.1094], ["C", 0.6667, 0.1667, 0.1094], ["C", 0.8333, 0.5, 0.1094], ["C", 0.0, 0.8333, 0.1094], ["C", 0.0, 0.3333, 0.1094], ["Si", 0.1667, 0.6667, 0.1459], ["Si", 0.3333, 0.0, 0.1459], ["Si", 0.1667, 0.1667, 0.1459], ["Si", 0.3333, 0.5, 0.1459], ["Si", 0.5, 0.8333, 0.1459], ["Si", 0.5, 0.3333, 0.1459], ["Si", 0.6667, 0.6667, 0.1459], ["Si", 0.8333, 0.0, 0.1459], ["Si", 0.6667, 0.1667, 0.1459], ["Si", 0.8333, 0.5, 0.1459], ["Si", 0.0, 0.8333, 0.1459], ["Si", 0.0, 0.3333, 0.1459], ["C", 1.0, 0.5, 0.1579], ["C", 0.1667, 0.8333, 0.1579], ["C", 0.0, 0.0, 0.1579], ["C", 0.1667, 0.3333, 0.1579], ["C", 0.3333, 0.6667, 0.1579], ["C", 0.3333, 0.1667, 0.1579], ["C", 0.5, 0.5, 0.1579], ["C", 0.6667, 0.8333, 0.1579], ["C", 0.5, 1.0, 0.1579], ["C", 0.6667, 0.3333, 0.1579], ["C", 0.8333, 0.6667, 0.1579], ["C", 0.8333, 0.1667, 0.1579], ["Si", 1.0, 0.5, 0.1945], ["Si", 0.1667, 0.8333, 0.1945], ["Si", 0.0, 0.0, 0.1945], ["Si", 0.1667, 0.3333, 0.1945], ["Si", 0.3333, 0.6667, 0.1945], ["Si", 0.3333, 0.1667, 0.1945], ["Si", 0.5, 0.5, 0.1945], ["Si", 0.6667, 0.8333, 0.1945], ["Si", 0.5, 1.0, 0.1945], ["Si", 0.6667, 0.3333, 0.1945], ["Si", 0.8333, 0.6667, 0.1945], ["Si", 0.8333, 0.1667, 0.1945], ["C", 0.1667, 0.6667, 0.2067], ["C", 0.3333, 0.0, 0.2067], ["C", 0.1667, 0.1667, 0.2067], ["C", 0.3333, 0.5, 0.2067], ["C", 0.5, 0.8333, 0.2067], ["C", 0.5, 0.3333, 0.2067], ["C", 0.6667, 0.6667, 0.2067], ["C", 0.8333, 0.0, 0.2067], ["C", 0.6667, 0.1667, 0.2067], ["C", 0.8333, 0.5, 0.2067], ["C", 0.0, 0.8333, 0.2067], ["C", 0.0, 0.3333, 0.2067], ["H", 0.1667, 0.6667, 0.2273], ["H", 0.3333, 0.0, 0.2273], ["H", 0.1667, 0.1667, 0.2273], ["H", 0.3333, 0.5, 0.2273], ["H", 0.5, 0.8333, 0.2273], ["H", 0.5, 0.3333, 0.2273], ["H", 0.6667, 0.6667, 0.2273], ["H", 0.8333, 0.0, 0.2273], ["H", 0.6667, 0.1667, 0.2273], ["H", 0.8333, 0.5, 0.2273], ["H", 0.0, 0.8333, 0.2273], ["H", 0.0, 0.3333, 0.2273], ["Sr", 0.2465, 0.5073, 0.7184], ["O", 0.7425, 0.8963, 0.764], ["O", 0.8694, 0.7022, 0.9073], ["O", 0.5174, 0.4955, 0.5621], ["Al", 0.7948, 0.1058, 0.6954], ["Sr", 0.1693, 0.7559, 0.7594], ["O", 0.5085, 0.8861, 0.9234], ["O", 0.507, 0.9996, 0.9714], ["Sr", 0.5872, 0.7603, 0.705], ["O", 0.352, 0.1644, 0.559], ["O", 0.4111, 0.36, 0.8546], ["O", 0.3442, 0.0383, 0.7108], ["Sr", 0.632, 0.8192, 0.6412], ["O", 0.6331, 0.977, 0.6785], ["Al", 0.362, 0.381, 0.8864], ["O", 0.3594, 0.0572, 0.8385], ["O", 0.4927, 0.1896, 0.6045], ["O", 0.2659, 0.9786, 0.6591], ["O", 0.1369, 0.5116, 0.7602], ["Sr", 0.8091, 0.841, 0.9392], ["O", 0.4824, 0.8506, 0.6087], ["O", 0.8151, 0.8471, 0.8262], ["O", 0.7149, 0.6595, 0.6795], ["O", 0.3943, 0.9085, 0.7827], ["Sr", 0.4887, 0.7356, 0.7701], ["O", 0.4623, 0.5322, 0.7382], ["O", 0.1574, 0.3271, 0.623], ["Al", 0.5435, 0.4614, 0.7601], ["O", 0.8506, 0.9952, 0.7124], ["Al", 0.3502, 0.1284, 0.681], ["Sr", 0.5231, 0.0383, 0.7367], ["O", 0.4989, 0.5049, 0.9667], ["O", 0.8544, 0.0133, 0.6213], ["O", 0.7503, 0.2267, 0.7917], ["Sr", 0.9477, 0.7225, 0.6529], ["Sr", 0.8097, 0.822, 0.5905], ["Sr", 0.9075, 0.676, 0.8643], ["Sr", 0.1802, 0.145, 0.9434], ["O", 0.3757, 0.2432, 0.904], ["O", 0.6441, 0.8335, 0.9691], ["O", 0.6466, 0.8513, 0.5609], ["O", 0.0412, 0.6987, 0.8013], ["O", 0.3472, 0.6862, 0.5621], ["Sr", 0.2688, 0.8025, 0.8235], ["Sr", 0.2808, 0.8043, 0.6888], ["Al", 0.4999, 0.1609, 0.5725], ["O", 0.1742, 0.5956, 0.9122], ["O", 0.9943, 0.8861, 0.7459], ["Al", 0.5018, 0.853, 0.9563], ["O", 0.3404, 0.6145, 0.8408], ["O", 0.9884, 0.0123, 0.5621], ["O", 0.7505, 0.2084, 0.7168], ["O", 0.526, 0.2508, 0.6687], ["O", 0.9837, 0.9917, 0.9676], ["O", 0.9795, 0.4793, 0.9676], ["Sr", 0.4973, 0.1601, 0.7978], ["Sr", 0.5709, 0.5934, 0.835], ["Sr", 0.3558, 0.4986, 0.5925], ["Sr", 0.1072, 0.4665, 0.6531], ["Sr", 0.2246, 0.3693, 0.7819], ["O", 0.7764, 0.3271, 0.9227], ["Sr", 0.9644, 0.2269, 0.5901], ["O", 0.0174, 0.6168, 0.6943], ["O", 0.8284, 0.6639, 0.9665], ["Sr", 0.5454, 0.2534, 0.8661], ["O", 0.5031, 0.0042, 0.5599], ["O", 0.3605, 0.1745, 0.9684], ["Sr", 0.2215, 0.14, 0.7328], ["O", 0.6574, 0.3053, 0.5596], ["O", 0.9182, 0.5046, 0.6337], ["Sr", 0.9022, 0.45, 0.8166], ["Sr", 0.784, 0.3732, 0.6777], ["O", 0.5442, 0.5546, 0.7892], ["Sr", 0.3095, 0.5149, 0.942], ["Al", 0.9002, 0.9887, 0.7449], ["Sr", 0.8712, 0.3572, 0.7528], ["O", 0.1816, 0.8566, 0.5618], ["O", 0.3472, 0.6993, 0.9691], ["Sr", 0.5022, 0.0541, 0.6386], ["O", 0.9832, 0.4591, 0.562], ["O", 0.1588, 0.3207, 0.9672], ["Al", 0.8225, 0.3242, 0.9554], ["O", 0.0468, 0.5017, 0.8543], ["O", 0.3888, 0.7773, 0.729], ["Sr", 0.0556, 0.6593, 0.5899], ["O", 0.1796, 0.862, 0.9674], ["O", 0.7277, 0.5084, 0.7532], ["O", 0.8251, 0.1746, 0.9679], ["O", 0.1712, 0.329, 0.5621], ["Sr", 0.496, 0.1249, 0.9371], ["O", 0.8432, 0.6535, 0.5628], ["O", 0.3553, 0.6135, 0.6761], ["Sr", 0.8508, 0.0692, 0.8014], ["Sr", 0.0445, 0.683, 0.9392], ["Sr", 0.3887, 0.7171, 0.8896], ["Sr", 0.1796, 0.0406, 0.5927], ["Sr", 0.6501, 0.4911, 0.935], ["O", 0.1093, 0.3059, 0.8235], ["Sr", 0.9894, 0.3888, 0.8963], ["O", 0.1822, 0.3468, 0.8769], ["O", 0.0084, 0.8248, 0.6129], ["Sr", 0.6775, 0.4634, 0.5964], ["Sr", 0.0462, 0.1245, 0.6535], ["Sr", 0.8376, 0.7331, 0.7873], ["Sr", 0.1882, 0.1485, 0.8459], ["Al", 0.4922, 0.8468, 0.5758], ["O", 0.2582, 0.2261, 0.6865], ["O", 0.0213, 0.1582, 0.7601], ["O", 0.4633, 0.5462, 0.902], ["O", 0.7264, 0.4681, 0.8438], ["Al", 0.178, 0.4481, 0.8475], ["O", 0.582, 0.5904, 0.6205], ["O", 0.4131, 0.273, 0.7653], ["Sr", 0.8546, 0.6776, 0.7175], ["O", 0.9297, 0.2433, 0.6753], ["O", 0.6708, 0.3284, 0.9687], ["Sr", 0.4761, 0.4582, 0.6622]]}, "definitions": "The barrier for holes is the channel's valence edge less the insulator's, and that for electrons is the insulator's conduction edge less the channel's. By our own rule, the glass's valence edge passes over one filled level for every 20 anions, which in oxides usually puts it 0.2 to 0.7 eV under the highest, and with nitrogen can put it further. Its conduction edge passes over up to as many empty levels that are spread over fewer than ten atoms.", "run_times": ["r²SCAN and HSE06 on the channel's crystal (8 atoms): 8 s on 16 vCPUs (Intel Xeon).", "melt, quench and vibrations of the glass with PET-MAD, 6 runs (105 atoms): 1,555 to 2,218 s each on 4 vCPUs (AMD EPYC).", "r²SCAN relaxation of the glass in the DFT code, 6 runs (105 atoms): 125 to 516 s each on 16 vCPUs (AMD EPYC, Intel Xeon).", "levels of the glass in the DFT code, once with HSE06 and twice with dielectric-dependent PBE0, 6 runs (105 atoms): 268 to 539 s each on 16 vCPUs (AMD EPYC, Intel Xeon).", "melt and quench of the insulator on the channel with PET-MAD, 10 runs (285 atoms): 1,040 to 2,829 s each on 16 vCPUs (AMD EPYC).", "r²SCAN relaxation of the stack in the DFT code, 10 runs (381 atoms): 298 to 1,256 s each on 16 vCPUs (Intel Xeon)."]}